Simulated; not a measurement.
{"formula": "Ca4Al6O13", "space_group": "I-43m", "property": "spin–orbit splittings at the band edges", "method": {"name": "r²SCAN with spin–orbit coupling", "program": "dft", "known_error": "In our tests on 11 semiconductors with no atom heavier than tellurium, r²SCAN's split-off energies were typically 5% under the measured ones (in Carrier and Wei, arXiv:cond-mat/0403409), while its gaps are usually too narrow, and its spin splittings have had only one test against measurement (Sakano et al., arXiv:1205.3005)."}, "notes": ["The bands, and so the gap, were made self-consistent with spin–orbit coupling, with no atom moved.", "The remaining notes are on the crystal's structure and ground state.", "The gap in r²SCAN is typically 20 to 30% too narrow, by our tests."], "caution": "The crystal's structure or ground state is in some doubt; see the notes after the results.", "structure": {"cell": {"a": 8.794}, "sites": [["Ca", "8c", 0.1538, 0.1538, 0.1538], ["Al", "12d", 0.25, 0.5, 0], ["O", "2a", 0, 0, 0], ["O", "24g", 0.1396, 0.1396, 0.41]], "relaxed_in": "r²SCAN", "starting_structure": "a calculated one from the Materials Project"}, "values": {"r²SCAN_gap_without_the_coupling_eV": 4.52, "r²SCAN_gap_with_the_coupling_eV": 4.51, "valence_top_at": "H", "conduction_bottom_at": "Γ", "valence_spin_splitting_meV": 0, "conduction_spin_splitting_meV": 0, "conduction_spin_splitting_coefficient_α_eV_Å": "under 0.05"}, "ground_state": {"method": "r²SCAN", "program": "dft", "energy_above_hull_meV_per_atom": 38, "magnetic_order": "none"}, "notes_on_the_results": {"notes": ["Without the coupling, the valence edge at H is a threefold level. With it, the second pair of levels there lies under 1 meV lower than the first, and the third 18 meV lower. The closest fit to one threefold level has a split-off energy of 18 meV. That doesn't count as a value, since without the coupling another level lies only 148 meV beyond it, and may be among those pairs.", "Without the coupling, the conduction edge isn't a threefold level that lies clear of the other bands, so it gets no split-off energy.", "Spins at the valence edge: the band's two branches lie within 1 meV of each other. At H the level is fourfold, or nearly, so no one Rashba coefficient describes it.", "Spins at the conduction edge: the band's two branches lie within 1 meV of each other. Near Γ they have no splitting that is linear in k, or one with a coefficient under 0.05 eV Å.", "The remaining notes are on the crystal's structure and ground state.", "Learned potentials relaxed some other structures of this formula and put them higher, and DFT didn't calculate them, so one may still be lower."]}, "run_times": {"this_property": ["r²SCAN+SOC single point with band energies (23 atoms, 3×3×3 k-mesh, with a search for the band edges): 2.5 min on 16 vCPUs (Intel Xeon)."]}}